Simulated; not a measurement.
{"formula": "SrCa3Sn2", "space_group": "Pmc2_1", "property": "Pockels effect", "method": {"name": "r²SCAN perturbation theory for χ⁽²⁾, the Raman tensors, the Born charges and the vibrations at Γ, in a clamped cell at 0 K and at low optical frequency", "program": "The DFT code, with our own scripts for combining those by Veithen, Gonze and Ghosez's formula", "known_error": "The error of these figures isn't known, since our tests against measurement counted no such run."}, "notes": ["The values leave out spin–orbit coupling."], "caution": "Some of these results are doubtful; see the notes after them.", "structure": {"cell": {"a": 5.112, "b": 9.569, "c": 8.234}, "sites": [["Sr", "2a", 0, 0.0662, 0], ["Ca", "2a", 0, 0.3252, 0.3697], ["Ca", "2b", 0.5, 0.1828, 0.6722], ["Ca", "2b", 0.5, 0.4293, 0.0441], ["Sn", "2a", 0, 0.3606, 0.7614], ["Sn", "2b", 0.5, 0.144, 0.2793]], "relaxed_in": "r²SCAN", "starting_structure": "a calculated one from the Alexandria database"}, "values": {"largest_r_pm_per_V": null, "largest_n3r_pm_per_V": null, "largest_n3r_over_the_permittivity_along_the_field_pm_per_V": null}, "ground_state": {"method": "r²SCAN", "program": "dft", "energy_above_hull_meV_per_atom": 6, "magnetic_order": "none"}, "notes_on_the_results": {"notes": ["This run failed a check, so its figures are only in these notes, as calculated, and aren't given as values. In r²SCAN the least direct gap is only 0.51 eV, under our limit of 0.7 eV, below which a response of third order depends strongly on the gap, and may not be converged.", "The electrons' response keeps r²SCAN's own gap, which is about 0.5 eV on its k-mesh, though a mesh can miss the band edges. The cell is clamped, as above its acoustic resonances, so the part that a piezoelectric strain adds is left out.", "r in pm/V, with its electrons' and its ions' parts in brackets, and x, y and z along a, b and c: r₄₂ = +1.34 (+0.79, +0.55), r₃₃ = +0.98 (+1.11, −0.13), r₂₃ = +0.83 (+0.84, 0.00), r₅₁ = +0.33 (+0.22, +0.12), r₁₃ = +0.20 (+0.23, −0.03), and symmetry gives the rest.", "The largest coefficient for any polarisation of the light and direction of the field is 1.62 pm/V, for light polarised at θ = 44° from z and φ = 90° from x, and a field at θ = 56° from z and φ = 90° from x. The clamped permittivity along that field is 23.7.", "Of that coefficient, taken as positive, the electrons give +1.20 pm/V and the ions +0.41. The ions' largest parts come from the vibrations at 92 cm⁻¹ (+0.30 pm/V, with its kinetic energy 80% on Sn and 16% on Sr), 139 cm⁻¹ (+0.29 pm/V, with 76% on Ca and 19% on Sn) and 103 cm⁻¹ (−0.28 pm/V, with 46% on Sn and 44% on Sr).", "The electrons' refractive index n at low frequency is 3.632 for light polarised along a, 3.657 along b and 3.763 along c. A field E changes the refractive index n by −n³rE/2.", "The product n³r reaches 82.7 pm/V, for about the same light and field as r.", "The ratio of n³r to the clamped permittivity along the field reaches 3.50 pm/V, for about the same light and field as r.", "The remaining notes are on the crystal's structure and ground state.", "At its size, the gap in r²SCAN is typically 20 to 40% too narrow, by our tests, and can be under half the real one."]}, "run_times": {"this_property": ["r²SCAN DFPT Raman tensors and χ⁽²⁾ with their ground state (12 atoms, 45 k-points, 300-point k-mesh for the density and further k-points of its own for the field's response): 18 min on 16 vCPUs (AMD EPYC).", "r²SCAN DFPT Γ-point phonons, permittivity and Born charges with their ground state (12 atoms, 108 k-points, further k-points of its own for the field's response): 4.7 min on 16 vCPUs (Intel Xeon).", "Together these used 6.0 vCPU-hours."]}}